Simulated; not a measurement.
{"formula": "CuAlCl4", "space_group": "P-42c", "property": "Seebeck coefficient against doping and temperature", "of": {"carriers": "electrons"}, "method": {"name": "Boltzmann equation at a constant relaxation time, on r²SCAN's bands with spin–orbit coupling", "program": "The DFT code and BoltzTraP2 26.3.1", "known_error": "In our only tests with gaps over 1 eV in r²SCAN, on three oxides and TiCoSb, whose gaps reach 2.2 eV, it fell short of all 14 measured coefficients, typically by a third. Our checks add no k-points between the lines that a note describes, so a value can occasionally be off by several times what they show, above all where many bands cross near an edge, as in a supercell."}, "notes": ["Each mass is that of one parabolic band with as many electrons and the same conductivity or Seebeck coefficient.", "The values without an axis are for grains of all orientations side by side.", "While one sign of carrier conducts, the coefficient depends on how the relaxation time changes with energy, and not on its length. The second set of values has scattering in proportion to the density of states, which in doped crystals missed measurements by more, nearly always falling short, and sometimes had the wrong sign.", "The highest power factor is sought among the dopings of 10¹⁷ to 10²¹ per cm³ that give the coefficient the carriers' own sign, and leave the Fermi level within 0.5 eV of the gap.", "Doping only moves the Fermi level in the static crystal's bands, which is crude at 10²¹ per cm³. Phonon drag and polarons are left out, and whether the crystal can be so doped or so heated isn't calculated.", "The remaining notes are on the crystal's structure and ground state.", "r²SCAN puts Cu's and Ag's filled d levels too high, so such a compound's gap is typically 1 to 2 eV too narrow, and can close."], "caution": "Some of these results are doubtful; see the notes after them.", "structure": {"cell": {"a": 5.432, "c": 10.016}, "sites": [["Cu", "2e", 0, 0, 0], ["Al", "2b", 0.5, 0, 0.25], ["Cl", "8n", 0.2329, 0.2711, 0.6278]], "relaxed_in": "r²SCAN", "starting_structure": "a calculated one from the Materials Project"}, "values": {"net_doping_per_cm3": [1e+18, 1e+19, 1e+20, 1e+21], "seebeck_coefficient_microvolt_per_K": {"300 K": [-381, -193, -58, null], "600 K": [-472, -277, -109, null], "900 K": [-525, -329, -149, null]}, "seebeck_coefficient_with_scattering_by_density_of_states_microvolt_per_K": {"300 K": [-336, -152, -35, null], "600 K": [-423, -230, -72, null], "900 K": [-474, -279, -104, null]}, "seebeck_coefficient_by_axis_microvolt_per_K": {"a": {"300 K": [-381, -193, -58, null], "600 K": [-472, -277, -109, null], "900 K": [-525, -329, -149, null]}, "c": {"300 K": [-381, -193, -58, null], "600 K": [-472, -277, -109, null], "900 K": [-526, -329, -149, null]}}, "conductivity_over_relaxation_time_1e18_per_ohm_m_s": {"300 K": [0.066, 0.66, 6.2, null], "600 K": [0.064, 0.63, 6.0, null], "900 K": [0.061, 0.61, 5.9, null]}, "conductivity_over_relaxation_time_by_axis_1e18_per_ohm_m_s": {"a": {"300 K": [0.064, 0.64, 6.0, null], "600 K": [0.062, 0.62, 5.8, null], "900 K": [0.06, 0.59, 5.7, null]}, "c": {"300 K": [0.07, 0.69, 6.6, null], "600 K": [0.068, 0.67, 6.4, null], "900 K": [0.065, 0.65, 6.2, null]}}, "fermi_level_above_the_conduction_band_bottom_eV": {"300 K": [-0.05, 0.02, 0.18, null], "600 K": [-0.15, -0.03, 0.17, null], "900 K": [-0.28, -0.09, 0.14, null]}, "conductivity_mass_in_electron_masses": {"300 K": [0.43, 0.43, 0.46, null], "600 K": [0.44, 0.44, 0.47, null], "900 K": [0.46, 0.46, 0.48, null]}, "seebeck_mass_in_electron_masses": {"300 K": [0.42, 0.42, 0.43, null], "600 K": [0.42, 0.42, 0.43, null], "900 K": [0.43, 0.43, 0.43, null]}, "highest_power_factor_over_relaxation_time_1e10_W_per_m_K2_s": {"300 K": 2.7, "600 K": 7.3, "900 K": 13}, "doping_at_that_power_factor_per_cm3": {"300 K": 2e+19, "600 K": 7e+19, "900 K": 1e+20}, "seebeck_coefficient_at_that_power_factor_microvolt_per_K": {"300 K": -133, "600 K": -135, "900 K": -136}, "gap_of_these_bands_eV": 3.03}, "ground_state": {"method": "r²SCAN", "program": "dft", "energy_above_hull_meV_per_atom": 0, "magnetic_order": "none"}, "notes_on_the_results": {"notes": ["The bands have a gap of 3.03 eV, against a gap of 3.07 eV without spin–orbit coupling.", "Within 0.3 eV of their bottom, the conduction bands have minima at Γ (one valley).", "The sums count the calculated bands' states within 1.2 eV of the band edges, with BoltzTraP2's limit on the Fermi function's argument (fd._FD_XMAX) set to 60. For the second set, our script finds the mean squared velocity at each energy in bins of 0.005 meV, on up to eight randomly shifted k-meshes.", "BoltzTraP2 interpolated the bands from 261 k-points that symmetry leaves distinct, and misses further points near the edges by about 1 meV. The crystal's lattice planes lie up to 10.0 Å apart, so each k-point near a band edge was put on a line of 16 across the zone, at right angles to those planes. As a check, the sums were repeated with lines of half as many, and with a Fourier series that is smoother from one line to the next, each time with other random shifts. That changes the given tables of Seebeck coefficients and conductivities by 2% or less, with a coefficient's size taken as at least 86 μV/K and at most 500.", "A null Seebeck coefficient at one doping is where the Fermi level would lie over 0.5 eV beyond the gap, which wasn't calculated."]}, "run_times": {"this_property": ["r²SCAN+SOC single point with band energies, 3 runs (12 atoms, 36 k-points): from 13 s (bands at 17 k-points) to 25 s (bands at 59 k-points) on 16 vCPUs (AMD EPYC), summing to 52 s.", "r²SCAN+SOC single point with band energies (12 atoms, 36 k-points, bands at 207 k-points): 84 s on 16 vCPUs (Intel Xeon).", "BoltzTraP2, band interpolation and Boltzmann transport, 3 runs (12 atoms, 24 bands): from 16 s (141 irreducible k-points) to 22 s (261 irreducible k-points) on 4 vCPUs (AMD EPYC), summing to 59 s.", "BoltzTraP2, band interpolation and search for valleys (12 atoms, 24 bands, 60 irreducible k-points): 3 s on 4 vCPUs (AMD EPYC).", "Together these used 40 vCPU-minutes."]}}